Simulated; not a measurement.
{"film": "borophosphosilicate glass with three B and two P to 14 Si", "guest": "Au", "method": "Plane-wave PAW DFT in our DFT code, at Γ, in fixed periodic cells with one added atom of the guest. Many starts were proposed by a learned potential, and r²SCAN found every structure here, with a cutoff of 330 eV, coarse grids and a held total spin. Energies are single points at those structures, with a free spin and the program's search for lower electronic states, in r²SCAN, r²SCAN+rVV10 and PBEsol at 570 eV, and in HSE06 and DD-PBE0 at 510 eV. (The cutoffs are smooth, and the program's warnings quote their upper ends, 10% higher.) Another method may prefer another site, spin or path than r²SCAN's. DD-PBE0 is PBE0 with 1/ε∞ of exact exchange, here 0.46. A full shell with a wide gap was tested for a magnetic state only in r²SCAN. There is no spin–orbit coupling, and no thermal or zero-point term. A cell's highest filled and lowest empty Kohn–Sham levels are given where they lie at the guest, shifted for its images, which can put them outside the gap.", "cells": "The film is modelled by 5 periodic cells, with no surface, which were chosen from 12 for a low energy and a wide gap. Each was built from chosen groups, with no dangling bond, by Wooten, Winer and Weaire's bond switching on our own rough springs, at a chosen 2.18 g/cm³, so its chemistry is assumed, and a deposited film has more defects. The learned potential PET-MAD-S 1.6 then relaxed each, with or without a brief anneal, and kept whichever of 40 or more local disturbances lowered it, and r²SCAN+rVV10 relaxed it to zero stress. This record uses 2 of them.", "check_against_measurements": "We found no measured energy of solution or charge level to check these against. Ten ions' bonds in silica, two silicate glasses and As₂Se₃ were a mean of 3.7% from those in X-ray absorption, and mostly too long, which missed our mark of 3%. The measured ions have compensating charges nearby, which these lack, and six are in a glass of another composition.", "known_errors": "Cells scatter by a median 0.14 eV, and in 10 trials another seed's first search moved the stablest energy by a mean of 0.15 eV (each about 6% of a typical one), and at worst by 0.65 eV. In cells four times as large, 9 energies at charge +1 moved by a mean of 0.02 eV (about 1%), 16 at +2 by 0.10 eV (2%), and 10 at higher charges by 0.25 eV (5%), and at worst by 0.53 eV. About a tenth of charged sites have a potential that is centred away from the guest, and can be further off. VASP's r²SCAN, at the same structures, differed from 21 energies of solution by a mean of 0.04 eV (1.5%). A search twice as hard found a site over 0.1 eV lower for 16 of 81 charges, and ended that much higher for 3. Real films have rarer and deeper sites, and other defects, than a few small cells do, and their density may differ.", "film_alone": {"atoms_in_a_cell": {"Si": 28, "B": 6, "P": 4, "O": 75}, "density_g_per_cm3": 2.26, "r²SCAN_permittivity_at_Γ_as_a_median_of_three_cells": {"static": 3.95, "optical": 2.19}, "gap_at_Γ_eV": {"r²SCAN": 5.89, "r²SCAN+rVV10": 5.76, "PBEsol": 5.25, "HSE06": 7.01, "DD-PBE0": 9.91}}, "definitions": "An energy of solution is that of moving one atom from its own crystal (fcc Au, relaxed in each semilocal method on a dense mesh), or from the vacuum, to the lowest site found in a cell. Any electrons go to or from the middle of that method's gap. A real contact sets another Fermi level, and each eV higher adds the charge × 1 eV, so a negative energy needn't mean that the metal dissolves. A charge is the whole cell's, and needn't be the guest's oxidation state. Its images are corrected by Kumagai and Oba's scheme. Charges from −1 to +3 were tried. A learned potential relaxed over 100 starts in a cell, in its voids and its bonds, and at each charge r²SCAN relaxed the lowest few and some others. The guest replaces no atom, so a slow reaction with the film could end lower. A charge has values only if r²SCAN leaves no loose electron, hole or spin in the film in at least half of the cells, though the film's own bonds may take up or give a pair of electrons. A level under 0 or over the gap lies in a band. Two of the film's atoms count as bonded up to 0.33 Å over their covalent radii's sum, unless both are Si, Ge, B or P and they share two or more N, O or C neighbours. A bond is listed as broken or made only if their distance also changes by over 0.5 Å, and a metal's contacts with metals, Si or Ge aren't listed.", "stablest_charge_at_mid-gap": {"r²SCAN": "+1", "r²SCAN+rVV10": "+1", "PBEsol": "+1", "HSE06": "+1", "DD-PBE0": "+1"}, "its_mean_energy_of_solution_eV": {"from_its_crystal": {"r²SCAN": 2.4, "r²SCAN+rVV10": 2.36, "PBEsol": 2.51}, "from_the_free_atom": {"r²SCAN": -1.03, "r²SCAN+rVV10": -1.45, "PBEsol": -1.22, "HSE06": -0.86, "DD-PBE0": -1.26}}, "references'_moments_μB": {"the_free_atom": 1.0}, "mean_charge_levels_over_the_valence_edge_eV": {"r²SCAN": {"+2/+1": -0.57, "+1/−1": 3.07}, "r²SCAN+rVV10": {"+2/+1": -0.55, "+1/−1": 3.04}, "PBEsol": {"+2/+1": -0.77, "+1/−1": 2.76}, "HSE06": {"+2/+1": 0.1, "+1/−1": 4.1}, "DD-PBE0": {"+2/+1": 1.84, "+1/−1": 6.05}}, "methods_agree_on": {"the_stablest_charge": true, "the_sign_from_its_crystal": true, "the_sign_from_the_free_atom": true}, "by_charge": {"−1": {"mean_from_its_crystal_eV": {"r²SCAN": 2.64, "r²SCAN+rVV10": 2.69, "PBEsol": 2.78}, "mean_from_the_free_atom_eV": {"r²SCAN": -0.79, "r²SCAN+rVV10": -1.13, "PBEsol": -0.96, "HSE06": 0.33, "DD-PBE0": 0.94}, "r²SCAN_lowest_sites": {"cell 1": {"from_its_crystal_eV": 2.19, "charge_correction_in_that_eV": 0.24, "film's_bonds_changed": {"broken": {"P–O": 1}, "made": {"B–O": 1}}, "neighbours_Å": "P 2.23, O 2.41", "guest's_Bader_charge_e": -0.0, "cell's_moment_μB": 0, "highest_filled_level": {"over_the_film's_valence_edge_eV": 1.42, "share_on_the_guest": 0.49}, "lowest_empty_level": {"over_the_film's_valence_edge_eV": 6.03, "share_on_the_guest": 0.33}, "atoms_within_3.6_Å_of_the_guest_xyz": "P 0.99 1.10 1.66; O -0.98 -1.23 -1.83; O -0.33 1.06 -2.76; O 1.51 -0.07 2.62; O 2.34 1.76 1.09; Si -0.23 -0.49 -3.13; O 0.20 2.10 2.42; B 2.72 -1.85 -0.47; O 3.39 -0.75 -0.87"}, "cell 2": {"from_its_crystal_eV": 3.09, "charge_correction_in_that_eV": 0.42, "film's_bonds_changed": "none", "neighbours_Å": "B 2.20", "guest's_Bader_charge_e": -0.51, "cell's_moment_μB": 0, "highest_filled_level": {"over_the_film's_valence_edge_eV": 3.11, "share_on_the_guest": 0.59}, "atoms_within_3.6_Å_of_the_guest_xyz": "B -1.72 1.19 0.66; B 0.11 -1.53 2.38; O -1.91 0.85 2.02; O -2.83 0.75 -0.17; O -1.40 2.56 0.50; O 1.80 -1.13 -2.24; O -1.24 -1.76 2.21; O -0.61 -0.05 -3.03; Si 1.01 0.00 -3.06; O 2.51 2.02 -0.13; O 0.48 -0.47 3.19; O 1.51 1.43 -2.55; O 1.04 -2.48 2.01; Si 1.82 2.58 -1.48; Si -2.29 -0.57 2.60; O -0.33 -3.36 -1.17"}}}, "0": {"mean_from_its_crystal_eV": {"r²SCAN": 3.01, "r²SCAN+rVV10": 3.04, "PBEsol": 3.43}, "mean_from_the_free_atom_eV": {"r²SCAN": -0.42, "r²SCAN+rVV10": -0.78, "PBEsol": -0.31, "HSE06": 0.11, "DD-PBE0": 0.14}, "r²SCAN_lowest_sites": {"cell 1": {"from_its_crystal_eV": 3.0, "film's_bonds_changed": "none", "neighbours_Å": "O 2.36", "guest's_Bader_charge_e": -0.02, "cell's_moment_μB": 1.0, "guest's_Hirshfeld_moment_μB": 0.72, "highest_filled_level": {"over_the_film's_valence_edge_eV": 3.0, "share_on_the_guest": 0.69}, "lowest_empty_level": {"over_the_film's_valence_edge_eV": 4.22, "share_on_the_guest": 0.65}, "atoms_within_3.6_Å_of_the_guest_xyz": "O 1.32 1.68 -1.01; O -2.19 -0.88 -2.00; P 1.83 2.60 0.03; O 2.25 1.89 1.35; O 1.62 -2.80 -0.49; O -0.97 0.38 3.18; O -3.41 -0.43 0.32"}, "cell 2": {"from_its_crystal_eV": 3.02, "film's_bonds_changed": "none", "neighbours_Å": "O 2.55", "guest's_Bader_charge_e": -0.01, "cell's_moment_μB": 1.0, "guest's_Hirshfeld_moment_μB": 0.74, "highest_filled_level": {"over_the_film's_valence_edge_eV": 2.63, "share_on_the_guest": 0.72}, "lowest_empty_level": {"over_the_film's_valence_edge_eV": 3.8, "share_on_the_guest": 0.69}, "atoms_within_3.6_Å_of_the_guest_xyz": "O -1.74 0.94 -1.61; O -0.13 -0.32 -3.08; O -0.50 3.03 0.64; O -2.35 -0.78 1.98; P -1.00 0.97 -2.88; O -0.69 -2.80 1.48; O 1.57 2.78 -0.92; Si 1.09 3.28 0.51; O -2.75 1.78 1.31"}}}, "+1": {"mean_from_its_crystal_eV": {"r²SCAN": 2.4, "r²SCAN+rVV10": 2.36, "PBEsol": 2.51}, "mean_from_the_free_atom_eV": {"r²SCAN": -1.03, "r²SCAN+rVV10": -1.45, "PBEsol": -1.22, "HSE06": -0.86, "DD-PBE0": -1.26}, "r²SCAN_lowest_sites": {"cell 1": {"from_its_crystal_eV": 2.06, "charge_correction_in_that_eV": 0.32, "film's_bonds_changed": {"broken": {"Si–O": 1}, "made": {"Si–O": 1}}, "neighbours_Å": "O 1.99, O 2.00", "guest's_Bader_charge_e": 0.56, "cell's_moment_μB": 0, "highest_filled_level": {"over_the_film's_valence_edge_eV": 0.09, "share_on_the_guest": 0.75}, "atoms_within_3.6_Å_of_the_guest_xyz": "O -0.84 -1.81 0.03; O 0.80 1.83 -0.11; O -1.24 -0.12 -2.60; P 1.25 2.54 1.12; O 1.19 1.66 2.38; P -0.33 -3.15 0.39; O 3.02 -1.35 0.27; B 3.11 -0.82 -1.00; O 1.09 -3.13 0.99"}, "cell 2": {"from_its_crystal_eV": 2.73, "charge_correction_in_that_eV": 0.39, "film's_bonds_changed": "none", "neighbours_Å": "O 2.05, O 2.09", "guest's_Bader_charge_e": 0.54, "cell's_moment_μB": 0, "highest_filled_level": {"over_the_film's_valence_edge_eV": -0.28, "share_on_the_guest": 0.72}, "lowest_empty_level": {"over_the_film's_valence_edge_eV": 4.28, "share_on_the_guest": 0.39}, "atoms_within_3.6_Å_of_the_guest_xyz": "O -0.25 -1.77 -1.01; O 0.61 1.98 0.26; P 1.34 2.09 -1.05; O 2.35 0.91 -1.22; O -1.68 -1.48 1.80; O -1.97 1.12 -1.88; O -3.11 0.18 0.30; P 0.73 -2.29 -2.02; O 0.42 2.24 -2.30; O 2.08 -1.52 -2.10; Si -2.79 -0.28 1.81; Si -3.05 1.41 -0.72; Si -0.90 1.49 -3.02"}}}, "+2": {"mean_from_its_crystal_eV": {"r²SCAN": 5.91, "r²SCAN+rVV10": 5.79, "PBEsol": 5.9}, "mean_from_the_free_atom_eV": {"r²SCAN": 2.48, "r²SCAN+rVV10": 1.97, "PBEsol": 2.17, "HSE06": 2.55, "DD-PBE0": 1.86}, "r²SCAN_lowest_sites": {"cell 1": {"from_its_crystal_eV": 5.74, "charge_correction_in_that_eV": 1.51, "film's_bonds_changed": "none", "neighbours_Å": "O 2.01, O 2.01, O 2.36", "guest's_Bader_charge_e": 1.1, "cell's_moment_μB": 1.0, "guest's_Hirshfeld_moment_μB": 0.6, "lowest_empty_level": {"over_the_film's_valence_edge_eV": -1.31, "share_on_the_guest": 0.61}, "atoms_within_3.6_Å_of_the_guest_xyz": "O -0.30 1.51 -1.29; O 0.47 -1.51 1.24; O -1.76 -1.33 -0.84; O 0.41 -1.81 -2.22; O 2.82 1.12 -0.05; Si -1.17 -1.63 -2.37; O 2.64 -1.30 -1.11; P 0.28 -3.01 1.16; Si -2.40 -2.49 0.18; P -0.94 2.60 -2.10"}, "cell 2": {"from_its_crystal_eV": 6.08, "charge_correction_in_that_eV": 1.58, "film's_bonds_changed": "none", "neighbours_Å": "O 2.04, O 2.17, O 2.18", "guest's_Bader_charge_e": 1.06, "cell's_moment_μB": 1.0, "guest's_Hirshfeld_moment_μB": 0.58, "lowest_empty_level": {"over_the_film's_valence_edge_eV": -1.11, "share_on_the_guest": 0.58}, "atoms_within_3.6_Å_of_the_guest_xyz": "O 0.78 1.81 -0.51; O -1.47 -1.29 0.93; O 0.10 -1.01 -1.93; Si -2.70 -0.12 1.05; O 0.13 0.36 2.90; O -3.01 0.32 -0.46; O -2.11 1.08 1.93; P 1.51 2.04 -1.83; O 2.43 0.82 -2.00; O -1.78 1.15 -2.61; Si -1.86 -2.89 0.55; Si -0.96 1.57 2.98; O 1.75 -1.66 2.54; P 0.92 -1.97 -2.75"}}}}, "charges_with_no_value": {"+3": "In r²SCAN a hole lies in the film, or in a new bond between its anions, in most or all of the cells."}, "run_times": ["the guest's starting places, by geometry alone, 2 runs: 9 s each on 4 vCPUs (AMD EPYC 9755).", "relaxations with a learned potential, and not DFT, 20 runs (114 atoms): 5 to 28 s each on one shared H100.", "relaxations at each charge, in r²SCAN at the searches' cutoff, in our DFT code, 2 runs (114 atoms): 171 to 172 s each on one H100.", "single points in r²SCAN, then r²SCAN+rVV10, then PBEsol, with the search for lower states, in our DFT code, 10 runs (113 to 114 atoms): 68 to 309 s each on 8 vCPUs (AMD EPYC, AMD EPYC 9755, Intel Xeon).", "single points in HSE06, then DD-PBE0, with the search for lower states, in our DFT code, 2 runs (113 atoms): 15 to 17 s each on one H200.", "single points in HSE06, then DD-PBE0, with the search for lower states, in our DFT code, 8 runs (114 atoms): 18 to 34 s each on one H100.", "relaxations of the film with the guest taken out, in r²SCAN at the searches' cutoff, in our DFT code, 2 runs (113 atoms): 269 to 372 s each on 4 vCPUs (AMD EPYC 9755).", "single points in r²SCAN, with the search for lower states, in our DFT code (113 atoms): 123 s on 8 vCPUs (AMD EPYC 9755).", "the free atom in r²SCAN, in our DFT code (1 atoms): 26 s on 8 vCPUs (AMD EPYC).", "the free atom in r²SCAN+rVV10, in our DFT code (1 atoms): 33 s on 8 vCPUs (AMD EPYC).", "the free atom in PBEsol, in our DFT code (1 atoms): 16 s on 8 vCPUs (AMD EPYC).", "the free atom in HSE06, in our DFT code (1 atoms): 22 s on 8 vCPUs (AMD EPYC).", "the free atom in DD-PBE0, in our DFT code (1 atoms): 40 s on 8 vCPUs (AMD EPYC 9755).", "the guest's own crystal, relaxed in r²SCAN, in our DFT code (1 atoms): 10 s on 8 vCPUs (AMD EPYC).", "the guest's own crystal, relaxed in r²SCAN+rVV10, in our DFT code (1 atoms): 11 s on 8 vCPUs (AMD EPYC).", "the guest's own crystal, relaxed in PBEsol, in our DFT code (1 atoms): 8 s on 8 vCPUs (AMD EPYC)."]}